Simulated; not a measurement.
{"formula": "InGaN2", "space_group": "Pmc2_1", "property": "band gap under pressure", "method": {"name": "r²SCAN, from cells of slightly less and more volume with the shape and atoms relaxed, at 0 K", "program": "dft", "known_error": "In our tests of r²SCAN on nine mostly stiff crystals without moments, the gap's dE/d ln V was on average 1.0 eV from the measured one and its dE/dP 7 meV per GPa, though a soft crystal's error per GPa can be many times that."}, "structure": {"cell": {"a": 3.344, "b": 5.855, "c": 5.452}, "sites": [["In", "2a", 0, 0.1736, 0], ["Ga", "2b", 0.5, 0.3394, 0.499], ["N", "2a", 0, 0.1838, 0.6014], ["N", "2b", 0.5, 0.3573, 0.1423]], "relaxed_in": "r²SCAN", "starting_structure": "an ordered model of a disordered alloy, made by putting other elements into a structure from the Materials Project or the Crystallography Open Database and relaxing it with the learned potential PET-OMat"}, "values": {"gap_slope_with_pressure_meV_per_GPa": 26.2, "gap_slope_with_log_volume_eV": -4.31, "least_direct_gap_slope_with_log_volume_eV": -4.31, "hydrostatic_bulk_modulus_GPa": 165}, "ground_state": {"method": "r²SCAN", "program": "dft", "energy_above_hull_meV_per_atom": 33, "band_gap_eV": 0.85, "magnetic_order": "none"}, "notes_on_the_results": {"notes": ["With 2% less and more volume (steps of 0.02 in ln V), and the shape and atoms relaxed, the pressure changes by +3.44 and −3.15 GPa, which is a bulk modulus of 165 GPa. Each 1% of volume changes a by 0.37%, b by 0.32% and c by 0.32%.", "The r²SCAN gap changes by +86 meV when squeezed and by −87 meV when stretched, so dE/d ln V is −4.31 eV and dE/dP is 26.2 meV per GPa.", "The gap stays direct, so the least direct gap has nearly the same slope.", "The remaining notes are on the crystal's structure and ground state.", "At its size, the gap in r²SCAN is typically 20 to 40% too narrow, by our tests, and can be under half the real one."]}, "run_times": {"this_property": ["r²SCAN relaxation in a fixed cell, 6 runs (8 atoms, 360 k-points): from 6 s (2 steps) to 11 s (4 steps) on 16 vCPUs (AMD EPYC), summing to 53 s.", "r²SCAN single point with band energies, 3 runs (8 atoms, 224 k-points): from 11 s (bands at 67 k-points) to 14 s (bands at 64 k-points) on 4 vCPUs (AMD EPYC), summing to 37 s.", "Together these used 17 vCPU-minutes."]}}